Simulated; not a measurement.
{"formula": "RbSc2Br6", "space_group": "C2/m", "property": "relaxed structure and formation energy", "method": {"name": "r²SCAN+rVV10", "program": "dft"}, "notes": ["A learned potential took the relaxation's first steps, and DFT finished it. No distortion of lower symmetry was looked for, except any that an order of spins or orbitals brings, so the crystal may be unstable against one.", "The hull is built from a list of measured and predicted phases of these elements, in the same method. Most of those were relaxed by a learned potential and then loosely by DFT, which in a few left the potential's cell as it was.", "In our tests the cohesive energies of 22 transition metals missed by 0.4 eV per atom on average, and a compound carries its elements' errors in proportion.", "A label such as Br1 counts that element's sites, in the structure's order.", "The formation energy is relative to bcc Rb, hcp Sc (ferromagnetic in r²SCAN+rVV10, unlike the real metal; the moments lower that metal by about 40 meV per Sc atom) and solid Br₂.", "Its gap is called direct or indirect in the zone of the magnetic cell, which is twice as large as the crystal's primitive cell and folds its bands.", "Without a U, the gap in r²SCAN+rVV10 of a compound with moments on an open d shell can be several times too narrow.", "r²SCAN+rVV10 can choose the wrong magnetic order, or give one to a crystal that really has none."], "values": {"formation_energy_eV_per_atom": -1.907, "energy_above_hull_meV_per_atom": 22, "cohesive_energy_eV_per_atom": 3.92, "band_gap_eV": 0.75, "gap_is_direct": false, "least_direct_gap_eV": 0.77, "density_g_per_cm3": 3.5, "volume_Å3_per_atom": 34.53, "magnetic_order": "antiferromagnetic", "kind_of_order_is_decided_in_this_method": true, "net_moment_μB_per_formula_unit": 0.0, "dimensions_of_bonding": 3, "is_polar": false, "nearest_neighbours_Å": {"Sc–Br": 2.66, "Rb–Br": 3.35}, "neighbours": {"Rb": "6 Br (4 at 3.35 and 2 at 3.42 Å) [RbBr₆ octahedron, angles 75 to 105°]", "Sc": "6 Br (2 at 2.66, 2 at 2.68 and 2 at 2.76 Å) and 1 Sc at 3.51 Å [ScBr₆ octahedron, angles 82 to 98°]", "Br1": "2 Sc at 2.66 Å (83° apart) and 1 Rb at 3.42 Å", "Br2": "2 Sc at 2.68 and 2.76 Å (98° apart) and 1 Rb at 3.35 Å"}, "lowest_mixture_of_other_formulas": [{"formula": "Rb3Sc2Br9", "space_group": "P6_3/mmc", "share_of_atoms": 0.518, "formation_energy_eV_per_atom": -2.017, "structure_is_from": "the Materials Project"}, {"formula": "ScBr2", "space_group": "R3m", "share_of_atoms": 0.333, "formation_energy_eV_per_atom": -1.782, "structure_is_from": "Alexandria"}, {"formula": "ScBr3", "space_group": "R-3", "share_of_atoms": 0.148, "formation_energy_eV_per_atom": -1.954, "structure_is_by_analogy": true}], "energy_above_that_mixture_meV_per_atom": 22}, "structure": {"cell": {"a": 6.831, "b": 11.561, "c": 7.878, "beta": 92.43}, "sites": [["Rb", "2a", 0, 0, 0], ["Sc", "4h", 0, 0.3483, 0.5], ["Br", "4i", 0.3714, 0, 0.7229], ["Br", "8j", 0.1682, 0.1768, 0.3108]], "relaxed_in": "r²SCAN+rVV10", "before_relaxation": {"source": "a calculated one from the Alexandria database", "space_group": "P-31m", "cell": {"a": 6.948, "c": 7.92}, "sites": [["Rb", "1a", 0, 0, 0], ["Sc", "2d", "1/3", "2/3", 0.5], ["Br", "6k", 0.3658, 0, 0.3004]]}}, "notes_on_the_results": {"notes": ["The crystal's relaxation began in space group P-31m with 9 atoms in the primitive cell, and didn't keep that symmetry.", "Through its 6 Br, Sc shares edges with 3 Sc. That count leaves out Rb.", "No other structure of this formula was found to lie lower."], "on_the_method": {"known_error": "On compounds with a large volume per atom in our tests, it missed measured formation enthalpies by 0.06 eV per atom and volumes by 1.7% on average. Its competing phases and elements may have used any of our builds. Put on one zero, their energies agreed within 0.13 meV per atom in nine of ten, but about one magnetic run in fifty ended in another state."}}, "run_times": {"relaxation_and_ground_state": ["The learned potential PET-MAD, first guess at the structure, which DFT may not use (9 atoms): 17 s on 4 vCPUs (Intel Xeon).", "r²SCAN+rVV10 single point, 4 runs (9 atoms): from 11 s (5×5×5 k-mesh, light settings) to 18 s (48 k-points, spin-polarised) on 4 vCPUs (Intel Xeon), summing to 58 s.", "r²SCAN+rVV10 single point, 15 runs (spin-polarised): from 6 s (9 atoms, 192 k-points, light settings) to 31 s (18 atoms, 72 k-points) on 16 vCPUs, summing to 3.9 min.", "r²SCAN+rVV10 relaxation, 3 runs (spin-polarised): from 8 s (9 atoms, 150 k-points, 6 steps) to 70 s (9 atoms, 144 k-points, 9 steps) on 16 vCPUs, summing to 93 s.", "r²SCAN+rVV10 single point (9 atoms, 5×5×5 k-mesh, spin-polarised, light settings): 75 s on 4 vCPUs (Intel Xeon).", "r²SCAN+rVV10 single point, 6 runs (spin-polarised, light settings): from 15 s (9 atoms, 81 k-points) to 7.5 min (18 atoms, 90 k-points) on 16 vCPUs, summing to 12 min.", "r²SCAN+rVV10 single point with band energies, 2 runs (18 atoms, 72 k-points, spin-polarised): 32 s (bands at 54 k-points) and 47 s (bands at 100 k-points) on 16 vCPUs (Intel Xeon).", "Together these used 5.1 vCPU-hours."]}}